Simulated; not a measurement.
{"formula": "PrNdCl3", "space_group": "C2/m", "property": "refractive index and optical absorption", "method": {"name": "r²SCAN+rVV10 by independent particles, moved to HSE06's gap, without excitons, local fields, phonons or spin–orbit coupling", "program": "our DFT code", "known_error": "We have no test with 4f electrons held in the core, and in our tests on 54 other crystals with direct gaps over 1.2 eV, it missed the refractive index measured below the gap by 3% on average."}, "notes": ["The 4f electrons of Pr and Nd are held in the core, so every transition from or to them is missing, and the real crystal can absorb light below these onsets.", "The onsets share the error of HSE06's gap. In our tests on six semiconductors with 4f electrons in the core, HSE06's gap was narrower than the measured one, mostly an edge of absorption, by 0.35 eV on average and by up to 0.6.", "Coordinates of k are in the reciprocal axes of the conventional cell.", "The remaining notes are on the crystal's structure and ground state.", "Pr and Nd are calculated as trivalent, with their 4f electrons held in the core, so those moments and levels are left out. Their PAW files are pslibrary's, regenerated with an added f projector that was set by agreement with VASP.", "Nd is really divalent in salts such as its diiodide, but is held trivalent here. This crystal's salt-forming anions can't take three electrons from each Nd, so it may really hold Nd²⁺, with another gap, volume and energy, or lie above a mixture that does."], "structure": {"cell": {"a": 15.43, "b": 4.026, "c": 10.416, "beta": 116.88}, "sites": [["Pr", "4i", 0.1396, 0, 0.2975], ["Nd", "4i", 0.4073, 0, 0.0548], ["Cl", "4i", 0.0518, 0, 0.7334], ["Cl", "4i", 0.2306, 0, 0.1164], ["Cl", "4i", 0.3451, 0, 0.4871]], "relaxed_in": "r²SCAN+rVV10", "starting_structure": "a calculated one from the Open Quantum Materials Database"}, "values": {"refractive_index_at_long_wavelengths": 2.82, "electronic_permittivity": 7.96, "refractive_index_at_589_nm": 2.27, "refractive_index_at_589_nm_by_polarisation": {"along b": 2.05, "at 31° from c": 2.08, "at 58° from a": 2.81}, "birefringence_at_long_wavelengths": 0.234, "birefringence_at_589_nm": 0.756, "abbe_number": null, "onset_of_direct_absorption_at_1_per_μm_eV": 1.09, "onset_above_band_gap_eV": 0.07, "onset_of_direct_absorption_at_10_per_μm_eV": 1.39, "direct_absorption_at_589_nm_per_μm": 22, "efficiency_of_an_ideal_solar_cell_0.5_μm_thick_by_direct_absorption_percent": 29.7}, "ground_state": {"method": "r²SCAN+rVV10", "program": "our DFT code", "energy_above_hull_meV_per_atom": 0, "magnetic_order_without_4f_moments": "none"}, "notes_on_the_results": {"notes": ["Every transition is moved up by 0.40 eV, which makes the least direct gap 1.09 eV, as in HSE06. The band gap in HSE06 is 1.02 eV, and without phonons nothing is absorbed between the two.", "The transition across r²SCAN+rVV10's least direct gap, at a point near k = (0.38, 0.42, 0.25), is weak: its Kane energy 2|p|²/m is 0.05 eV, as a mean over polarisations. No transition at that point up to 3.0 eV higher has a mean Kane energy of 1 eV.", "Some polarisation reaches 1 per μm at 1.09 eV, and at 1.22 eV all of them do, a spread of 0.13 eV. The first polarisation lies along b and the last at 9° from c, 90° apart.", "Up to 8 eV, the mean ε₂, smoothed by 0.1 eV, has peaks of 7.4 at 1.5 eV, 8.4 at 2.0 eV, 5.7 at 2.6 eV and 3.4 at 4.8 eV.", "Light of 589 nm lies above the direct gap, so the index there is the real part of a complex one, which we haven't tested and which can change fast with the wavelength. The mean index doesn't rise from 656 nm to 486, where it is 3.26 and 2.55, so it has no Abbe number.", "Sunlight (AM1.5G) offers 47.0 mA/cm² above the band gap of 1.02 eV, of which a film 500 nm thick on a mirror, with no reflection at its front, absorbs 44.2 by direct transitions. With only the radiative loss of a perfect absorber with that gap, a film's efficiency would be 29.7%."]}, "run_times": {"this_property": ["Our DFT code, HSE06 single point with band energies (10 atoms, 54 k-points, bands at 7 k-points): 5.1 min on 16 vCPUs (Intel Xeon).", "Our DFT code, r²SCAN+rVV10 single point with independent-particle optics, 2 runs (10 atoms, 108 k-points): 1.7 min (1 k-point for the optics, 37 empty bands) and 53 min (72 empty bands, k·p interpolation between the k-points) on 4 vCPUs (Intel Xeon).", "Together these used 5.0 vCPU-hours."]}}